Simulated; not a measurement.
{"material": "amorphous Hf₀.₅Si₀.₅O₁.₄₅N₀.₃₆ on Si", "family": "amorphous insulators on silicon, germanium and other cubic channels", "design": {"channel": "Si", "host": "Hf", "guest": "Si", "share": 0.5, "nitrogen": 0.2}, "what": "one periodic stack of amorphous Hf₀.₅Si₀.₅O₁.₄₅N₀.₃₆ and Si(001), with two interfaces", "formula": "Hf21N18O73Si109", "method": "A stack is periodic, with two abrupt interfaces on Si(001), and has no native oxide, interlayer, hydrogen or fixed charge. The insulator has just enough extra anions to take the electrons of the faces' cut bonds. The insulator was melted and quenched between the faces by the learned potential PET-MAD, with every mass set to 25 u, under restraints that keep the channel whole, its back bonds free of anions, the anions apart and the film unpolarised. Then r²SCAN relaxed it for up to about eight steps at one k-point, with the channel's inner planes held, and lined up the two sides by the potentials at their atoms. The insulator's edges are medians over 6 cells of the glass alone, which PET-MAD quenched and r²SCAN relaxed. They are from PBE0 with 1/ε∞ of exact exchange, in one snapshot of PET-MAD's zero-point and 300 K vibrations. The channel's edges are HSE06's at r²SCAN's lattice, with the valence edge raised as spin–orbit coupling raises r²SCAN's. The code is our DFT code, but for the channel's lattice and spin–orbit shift and the glass's ε∞, which are VASP's.", "check_against_measurements": {"summary": "This method failed its check, against internal photoemission from one group on 12 channels and photoemission from seven groups on silicon. Between channels, a change in the insulator's conduction edge over the channel's valence edge was 0.68 eV off (root mean square), where 0.5 was allowed and predicting no change gives 0.70. A change of insulator was 0.69 eV off for electrons, against 0.64, and 0.87 for holes, against 0.92. Without silica, both were about twice as far off as predicting no change. Against internal photoemission, the conduction edges of insulators other than silica lay 0.5 eV too low on silicon, on average, and 0.5 eV too high on germanium. Barriers for holes were 0.7 eV too high on average, and Al₂O₃'s and HfO₂'s on silicon 0.9 to 2.3 eV too high. Nine of the alloy channels weren't compared, SiGe among them. The channel's gap, which the barrier for electrons subtracts, is unchecked, as are the density, the permittivity and the bonds.", "properties": {}}, "caveats": ["The potential feels no long-range field, and it sets where the ions near the interface end up, and so the interface's dipole. Melting eight pairs again in r²SCAN moved their mean barriers by up to 0.7 eV, and the standard errors leave that out.", "A stack has a gap if r²SCAN gives it over 0.3 eV at its one k-point. The others are averaged in, and the mean is unsound if they are the majority.", "By our own rule, a cell is partly crystallised if its cations' strongest Bragg peak is over half a perfect crystal's. Glassy ones have 0.15 to 0.4 of it, and some lie between.", "The hybrid's gaps of these glasses can miss those of real films by about 2 eV either way. Silica's is 9.9 eV against a measured 8.9 (Afanas'ev and Stesmans, 2000)."], "against_photoemission": "This very pair wasn't compared. In the check's Si₀.₅₇Hf₀.₄₃O₁.₂₆N₀.₄₉ on Si, the insulator's conduction edge over the channel's valence edge is 0.38 eV above one group's measured value, and the barrier for holes is 0.60 eV above one group's measured value. Nitrogen moves the valence edge, and this design may miss by another amount.", "this_stack": {"electron_barrier_ev": 1.31, "hole_barrier_ev": 3.376, "r2scan_gap_at_one_k_point_ev": 1.063}, "mean_of_all_stacks": {"electron_barrier_ev": 1.778, "hole_barrier_ev": 2.904, "percent_with_a_gap": 80.0}, "partly_crystallised": false, "strongest_bragg_peak_of_the_cations": 0.159, "mean_atom_of_the_channel_faces": {"bonds_to_insulator_anions": 2.0, "bonds_to_insulator_cations": 0.062, "bonds_along_the_face": 0.0, "share_with_under_four_bonds": 0.0}, "largest_force_left_ev_angstrom": 0.118, "quench_ps": 14.1, "structure_from_learned_potential": {"lattice_angstrom": [[10.88, 0.0, 0.0], [0.0, 10.88, 0.0], [0.0, 0.0, 30.204]], "sites_fractional": [["Si", 0.9771, 0.9876, 0.4511], ["Si", 0.2586, 0.2772, 0.448], ["Si", 0.0253, 0.5318, 0.457], ["Si", 0.2382, 0.7349, 0.452], ["Si", 0.5234, 0.0179, 0.4456], ["Si", 0.7276, 0.2249, 0.454], ["Si", 0.468, 0.4837, 0.4584], ["Si", 0.7719, 0.7818, 0.4444], ["Si", 0.1187, 0.3868, 0.4061], ["Si", 0.3715, 0.1289, 0.4065], ["Si", 0.1269, 0.8794, 0.4086], ["Si", 0.3774, 0.6251, 0.407], ["Si", 0.6227, 0.3811, 0.4128], ["Si", 0.8726, 0.1296, 0.4059], ["Si", 0.629, 0.8816, 0.3999], ["Si", 0.8804, 0.6272, 0.4076], ["Si", 0.0001, 0.2536, 0.3615], ["Si", 0.2501, 0.0012, 0.3615], ["Si", 0.0033, 0.7525, 0.3614], ["Si", 0.2507, 0.5037, 0.3605], ["Si", 0.5025, 0.2548, 0.3626], ["Si", 0.7551, 0.0061, 0.3578], ["Si", 0.4998, 0.7491, 0.3604], ["Si", 0.75, 0.4999, 0.3639], ["Si", 0.125, 0.125, 0.3152], ["Si", 0.375, 0.375, 0.3152], ["Si", 0.125, 0.625, 0.3152], ["Si", 0.375, 0.875, 0.3152], ["Si", 0.625, 0.125, 0.3152], ["Si", 0.875, 0.375, 0.3152], ["Si", 0.625, 0.625, 0.3152], ["Si", 0.875, 0.875, 0.3152], ["Si", 0.0, 0.0, 0.2702], ["Si", 0.25, 0.25, 0.2702], ["Si", 0.0, 0.5, 0.2702], ["Si", 0.25, 0.75, 0.2702], ["Si", 0.5, 0.0, 0.2702], ["Si", 0.75, 0.25, 0.2702], ["Si", 0.5, 0.5, 0.2702], ["Si", 0.75, 0.75, 0.2702], ["Si", 0.125, 0.375, 0.2251], ["Si", 0.375, 0.125, 0.2251], ["Si", 0.125, 0.875, 0.2251], ["Si", 0.375, 0.625, 0.2251], ["Si", 0.625, 0.375, 0.2251], ["Si", 0.875, 0.125, 0.2251], ["Si", 0.625, 0.875, 0.2251], ["Si", 0.875, 0.625, 0.2251], ["Si", 0.0, 0.25, 0.1801], ["Si", 0.25, 0.0, 0.1801], ["Si", 0.0, 0.75, 0.1801], ["Si", 0.25, 0.5, 0.1801], ["Si", 0.5, 0.25, 0.1801], ["Si", 0.75, 0.0, 0.1801], ["Si", 0.5, 0.75, 0.1801], ["Si", 0.75, 0.5, 0.1801], ["Si", 0.125, 0.125, 0.1351], ["Si", 0.375, 0.375, 0.1351], ["Si", 0.125, 0.625, 0.1351], ["Si", 0.375, 0.875, 0.1351], ["Si", 0.625, 0.125, 0.1351], ["Si", 0.875, 0.375, 0.1351], ["Si", 0.625, 0.625, 0.1351], ["Si", 0.875, 0.875, 0.1351], ["Si", 0.0038, 0.9929, 0.0857], ["Si", 0.2515, 0.2511, 0.0926], ["Si", 0.9977, 0.4989, 0.0885], ["Si", 0.246, 0.7558, 0.0894], ["Si", 0.5101, 0.9877, 0.0902], ["Si", 0.7559, 0.2503, 0.0896], ["Si", 0.4983, 0.4974, 0.0913], ["Si", 0.7496, 0.7542, 0.0877], ["Si", 0.1348, 0.3763, 0.0457], ["Si", 0.3761, 0.1168, 0.0542], ["Si", 0.1345, 0.8715, 0.0354], ["Si", 0.3705, 0.6246, 0.0489], ["Si", 0.6308, 0.3806, 0.0469], ["Si", 0.8799, 0.1269, 0.0423], ["Si", 0.6376, 0.8809, 0.0368], ["Si", 0.8695, 0.6237, 0.0428], ["Si", 0.0403, 0.2267, 0.0031], ["Si", 0.2606, 0.0298, 0.9967], ["Si", 0.0113, 0.7188, 0.9942], ["Si", 0.2313, 0.5243, 0.0005], ["Si", 0.5214, 0.2237, 0.014], ["Si", 0.7432, 0.0473, 0.9878], ["Si", 0.5105, 0.7252, 0.0039], ["Si", 0.7194, 0.5231, 0.9966], ["Si", 0.8224, 0.5407, 0.6104], ["Hf", 0.3087, 0.0624, 0.7188], ["O", 0.6576, 0.1735, 0.5995], ["O", 0.3802, 0.189, 0.6084], ["O", 0.4112, 0.2051, 0.7041], ["O", 0.7072, 0.9305, 0.7583], ["O", 0.787, 0.9574, 0.5508], ["O", 0.3602, 0.0946, 0.7862], ["O", 0.1348, 0.6326, 0.465], ["N", 0.9319, 0.5726, 0.8746], ["O", 0.2042, 0.6074, 0.659], ["O", 0.8588, 0.3413, 0.8837], ["O", 0.1163, 0.9834, 0.9049], ["O", 0.8061, 0.4775, 0.7249], ["O", 0.5708, 0.6827, 0.854], ["O", 0.2503, 0.0301, 0.6501], ["N", 0.6119, 0.1304, 0.9803], ["O", 0.9376, 0.1742, 0.5897], ["Si", 0.2856, 0.4395, 0.9068], ["Si", 0.7797, 0.0077, 0.8851], ["Si", 0.9859, 0.5519, 0.5571], ["O", 0.8177, 0.6312, 0.7971], ["Hf", 0.0149, 0.2935, 0.6281], ["O", 0.3725, 0.5157, 0.8725], ["Hf", 0.3654, 0.873, 0.7962], ["O", 0.6994, 0.7372, 0.488], ["O", 0.7856, 0.2418, 0.5031], ["O", 0.1799, 0.2394, 0.4931], ["O", 0.1396, 0.4416, 0.8989], ["O", 0.6618, 0.166, 0.7762], ["Hf", 0.4567, 0.3738, 0.7345], ["O", 0.2514, 0.0173, 0.4947], ["Hf", 0.1077, 0.8903, 0.6637], ["O", 0.679, 0.0692, 0.6968], ["Si", 0.6808, 0.5593, 0.7304], ["Si", 0.8643, 0.7637, 0.6643], ["Hf", 0.6008, 0.8736, 0.7], ["O", 0.5926, 0.7718, 0.5826], ["N", 0.8997, 0.0809, 0.7535], ["Si", 0.1503, 0.1085, 0.5153], ["N", 0.7801, 0.4651, 0.9491], ["O", 0.4591, 0.3987, 0.633], ["N", 0.3647, 0.9511, 0.5699], ["Hf", 0.9723, 0.4608, 0.9257], ["O", 0.1335, 0.1122, 0.7416], ["O", 0.421, 0.2728, 0.9769], ["O", 0.0622, 0.4812, 0.7077], ["Hf", 0.9944, 0.1176, 0.9114], ["O", 0.3704, 0.6998, 0.7761], ["N", 0.9445, 0.4451, 0.6014], ["Si", 0.9976, 0.1337, 0.7138], ["O", 0.408, 0.7658, 0.9662], ["O", 0.4195, 0.1188, 0.8649], ["O", 0.0175, 0.0543, 0.4995], ["N", 0.8476, 0.6342, 0.5664], ["Hf", 0.8371, 0.7944, 0.7708], ["O", 0.1239, 0.1744, 0.8405], ["Hf", 0.5621, 0.1477, 0.6514], ["O", 0.6793, 0.459, 0.8567], ["O", 0.2989, 0.7878, 0.4986], ["Si", 0.1954, 0.4675, 0.682], ["O", 0.6143, 0.31, 0.6843], ["Si", 0.7219, 0.3865, 0.9051], ["Si", 0.335, 0.3375, 0.6114], ["Hf", 0.0214, 0.04, 0.8075], ["O", 0.5891, 0.4948, 0.7687], ["N", 0.5278, 0.9009, 0.8242], ["O", 0.4117, 0.3485, 0.7991], ["Si", 0.394, 0.5342, 0.5498], ["O", 0.6795, 0.7084, 0.7333], ["O", 0.6104, 0.624, 0.9846], ["Hf", 0.439, 0.8102, 0.6099], ["O", 0.4628, 0.7486, 0.6768], ["O", 0.2132, 0.8437, 0.7168], ["N", 0.8323, 0.0362, 0.9389], ["O", 0.7406, 0.8439, 0.6599], ["Hf", 0.8563, 0.4746, 0.8268], ["O", 0.9573, 0.3879, 0.7807], ["Hf", 0.5156, 0.5254, 0.8339], ["O", 0.8266, 0.6211, 0.6565], ["Si", 0.7454, 0.076, 0.746], ["O", 0.3666, 0.3712, 0.4627], ["O", 0.9448, 0.754, 0.9476], ["O", 0.548, 0.8758, 0.9123], ["Si", 0.6054, 0.8245, 0.8656], ["O", 0.0982, 0.5907, 0.9797], ["O", 0.6221, 0.1194, 0.4636], ["Hf", 0.4829, 0.1727, 0.928], ["O", 0.9733, 0.8073, 0.6321], ["Hf", 0.324, 0.6866, 0.7122], ["O", 0.0136, 0.0479, 0.6707], ["O", 0.2292, 0.8038, 0.6227], ["Hf", 0.2965, 0.2244, 0.8345], ["N", 0.9545, 0.2754, 0.6948], ["O", 0.6528, 0.0849, 0.8748], ["O", 0.1096, 0.7566, 0.8756], ["Hf", 0.9296, 0.7529, 0.8813], ["O", 0.1974, 0.9319, 0.8231], ["N", 0.9, 0.0721, 0.8565], ["Si", 0.596, 0.4275, 0.6513], ["O", 0.8769, 0.8802, 0.4637], ["O", 0.9798, 0.4921, 0.5064], ["O", 0.1397, 0.1227, 0.9834], ["Hf", 0.7917, 0.1342, 0.5567], ["Hf", 0.5508, 0.0817, 0.8203], ["O", 0.1748, 0.1159, 0.5695], ["O", 0.3256, 0.8479, 0.8868], ["Si", 0.1839, 0.8812, 0.8748], ["Si", 0.2929, 0.0636, 0.5982], ["O", 0.5062, 0.9697, 0.6505], ["O", 0.3314, 0.4009, 0.5629], ["O", 0.4801, 0.945, 0.4904], ["N", 0.118, 0.6169, 0.5672], ["N", 0.3661, 0.6395, 0.5886], ["Si", 0.4079, 0.8797, 0.9314], ["O", 0.4349, 0.931, 0.7364], ["O", 0.3093, 0.4877, 0.9567], ["N", 0.759, 0.8548, 0.8696], ["O", 0.6926, 0.4621, 0.614], ["N", 0.4851, 0.5463, 0.5084], ["Si", 0.2142, 0.6597, 0.604], ["Si", 0.3502, 0.9212, 0.5147], ["O", 0.3261, 0.2968, 0.8965], ["O", 0.9287, 0.7857, 0.7136], ["N", 0.204, 0.3531, 0.6423], ["O", 0.962, 0.8593, 0.8119], ["O", 0.9964, 0.2775, 0.9531], ["N", 0.3626, 0.0135, 0.9537], ["Si", 0.9429, 0.4051, 0.7275], ["Hf", 0.7418, 0.7826, 0.5483], ["O", 0.5831, 0.5322, 0.6893], ["O", 0.6013, 0.3072, 0.9106], ["N", 0.3182, 0.4842, 0.7171]]}, "structure_after_r2scan": {"lattice_angstrom": [[10.88, 0.0, 0.0], [0.0, 10.88, 0.0], [0.0, 0.0, 30.204]], "sites_fractional": [["Si", 0.9764, 0.9842, 0.4496], ["Si", 0.2583, 0.2762, 0.4458], ["Si", 0.0231, 0.5292, 0.4546], ["Si", 0.2351, 0.7312, 0.4514], ["Si", 0.5217, 0.0156, 0.4439], ["Si", 0.7283, 0.2192, 0.4537], ["Si", 0.4686, 0.4797, 0.4565], ["Si", 0.7708, 0.7801, 0.4426], ["Si", 0.1184, 0.3863, 0.4049], ["Si", 0.3705, 0.1272, 0.4056], ["Si", 0.1272, 0.8775, 0.408], ["Si", 0.3768, 0.6234, 0.4073], ["Si", 0.6249, 0.3781, 0.4133], ["Si", 0.8731, 0.1279, 0.4055], ["Si", 0.6277, 0.88, 0.3989], ["Si", 0.879, 0.6259, 0.4066], ["Si", 0.9998, 0.2526, 0.3608], ["Si", 0.2496, 0.9999, 0.3608], ["Si", 0.0029, 0.7516, 0.3609], ["Si", 0.2508, 0.5039, 0.3599], ["Si", 0.5028, 0.2536, 0.3624], ["Si", 0.7546, 0.0053, 0.3574], ["Si", 0.4981, 0.7475, 0.36], ["Si", 0.7492, 0.4981, 0.3632], ["Si", 0.125, 0.125, 0.3152], ["Si", 0.375, 0.375, 0.3152], ["Si", 0.125, 0.625, 0.3152], ["Si", 0.375, 0.875, 0.3152], ["Si", 0.625, 0.125, 0.3152], ["Si", 0.875, 0.375, 0.3152], ["Si", 0.625, 0.625, 0.3152], ["Si", 0.875, 0.875, 0.3152], ["Si", 0.0, 0.0, 0.2702], ["Si", 0.25, 0.25, 0.2702], ["Si", 0.0, 0.5, 0.2702], ["Si", 0.25, 0.75, 0.2702], ["Si", 0.5, 0.0, 0.2702], ["Si", 0.75, 0.25, 0.2702], ["Si", 0.5, 0.5, 0.2702], ["Si", 0.75, 0.75, 0.2702], ["Si", 0.125, 0.375, 0.2251], ["Si", 0.375, 0.125, 0.2251], ["Si", 0.125, 0.875, 0.2251], ["Si", 0.375, 0.625, 0.2251], ["Si", 0.625, 0.375, 0.2251], ["Si", 0.875, 0.125, 0.2251], ["Si", 0.625, 0.875, 0.2251], ["Si", 0.875, 0.625, 0.2251], ["Si", 0.0, 0.25, 0.1801], ["Si", 0.25, 0.0, 0.1801], ["Si", 0.0, 0.75, 0.1801], ["Si", 0.25, 0.5, 0.1801], ["Si", 0.5, 0.25, 0.1801], ["Si", 0.75, 0.0, 0.1801], ["Si", 0.5, 0.75, 0.1801], ["Si", 0.75, 0.5, 0.1801], ["Si", 0.125, 0.125, 0.1351], ["Si", 0.375, 0.375, 0.1351], ["Si", 0.125, 0.625, 0.1351], ["Si", 0.375, 0.875, 0.1351], ["Si", 0.625, 0.125, 0.1351], ["Si", 0.875, 0.375, 0.1351], ["Si", 0.625, 0.625, 0.1351], ["Si", 0.875, 0.875, 0.1351], ["Si", 0.003, 0.9946, 0.0862], ["Si", 0.2521, 0.2493, 0.0932], ["Si", 0.9995, 0.4969, 0.0889], ["Si", 0.245, 0.7539, 0.0882], ["Si", 0.5076, 0.989, 0.0899], ["Si", 0.7531, 0.2525, 0.0899], ["Si", 0.4999, 0.4965, 0.0918], ["Si", 0.75, 0.7511, 0.0875], ["Si", 0.1395, 0.3763, 0.0461], ["Si", 0.3717, 0.1164, 0.053], ["Si", 0.1256, 0.87, 0.0342], ["Si", 0.374, 0.6218, 0.0491], ["Si", 0.6255, 0.3775, 0.0458], ["Si", 0.8805, 0.132, 0.0438], ["Si", 0.6357, 0.8788, 0.0374], ["Si", 0.8665, 0.6143, 0.0427], ["Si", 0.0345, 0.2375, 0.0029], ["Si", 0.2483, 0.0283, 0.9977], ["Si", 0.0113, 0.7002, 0.9943], ["Si", 0.2438, 0.5159, 0.0002], ["Si", 0.5158, 0.2219, 0.0121], ["Si", 0.7458, 0.04, 0.9926], ["Si", 0.5093, 0.7246, 0.0039], ["Si", 0.7124, 0.5189, 0.9955], ["Si", 0.8093, 0.5261, 0.6075], ["Hf", 0.3187, 0.0295, 0.7151], ["O", 0.6536, 0.1437, 0.5975], ["O", 0.3769, 0.1812, 0.6095], ["O", 0.411, 0.1833, 0.7044], ["O", 0.7101, 0.9074, 0.7553], ["O", 0.7907, 0.9409, 0.5494], ["O", 0.3668, 0.0537, 0.7849], ["O", 0.1311, 0.6302, 0.4655], ["N", 0.9144, 0.5745, 0.8629], ["O", 0.2035, 0.6027, 0.658], ["O", 0.8403, 0.3432, 0.8808], ["O", 0.146, 0.0262, 0.8978], ["O", 0.7949, 0.448, 0.7184], ["O", 0.5553, 0.6888, 0.8641], ["O", 0.24, 0.0167, 0.6461], ["N", 0.6161, 0.1245, 0.9825], ["O", 0.9366, 0.1607, 0.5892], ["Si", 0.2633, 0.4405, 0.9031], ["Si", 0.7856, 0.0012, 0.8895], ["Si", 0.9755, 0.5352, 0.5546], ["O", 0.7749, 0.5886, 0.7831], ["Hf", 0.0103, 0.2839, 0.6265], ["O", 0.359, 0.5078, 0.8685], ["Hf", 0.3728, 0.8615, 0.8031], ["O", 0.6984, 0.7318, 0.4861], ["O", 0.7848, 0.2301, 0.5036], ["O", 0.1774, 0.2366, 0.4904], ["O", 0.121, 0.4793, 0.9], ["O", 0.6695, 0.1443, 0.7752], ["Hf", 0.4458, 0.3621, 0.731], ["O", 0.2518, 0.0149, 0.4928], ["Hf", 0.1043, 0.8743, 0.6594], ["O", 0.6773, 0.0487, 0.6954], ["Si", 0.6803, 0.5398, 0.7364], ["Si", 0.8575, 0.745, 0.6613], ["Hf", 0.5967, 0.8523, 0.6983], ["O", 0.5808, 0.7699, 0.5803], ["N", 0.9037, 0.0593, 0.7516], ["Si", 0.1499, 0.1059, 0.5129], ["N", 0.7606, 0.4638, 0.9459], ["O", 0.4466, 0.3915, 0.6397], ["N", 0.3648, 0.9479, 0.5683], ["Hf", 0.9501, 0.4838, 0.9222], ["O", 0.1428, 0.08, 0.7304], ["O", 0.4238, 0.2593, 0.9703], ["O", 0.0492, 0.4702, 0.7036], ["Hf", 0.997, 0.1173, 0.9188], ["O", 0.388, 0.6764, 0.7848], ["N", 0.9277, 0.427, 0.5978], ["Si", 0.0005, 0.11, 0.7101], ["O", 0.4098, 0.7568, 0.9636], ["O", 0.4197, 0.1217, 0.8651], ["O", 0.0172, 0.0497, 0.4982], ["N", 0.8389, 0.6205, 0.5641], ["Hf", 0.8244, 0.764, 0.7668], ["O", 0.1184, 0.164, 0.8177], ["Hf", 0.5606, 0.1305, 0.6508], ["O", 0.6578, 0.4631, 0.8549], ["O", 0.2955, 0.7846, 0.4981], ["Si", 0.1877, 0.464, 0.6811], ["O", 0.6179, 0.2892, 0.6791], ["Si", 0.7008, 0.3881, 0.9019], ["Si", 0.3314, 0.3296, 0.6127], ["Hf", 0.0152, 0.0195, 0.8071], ["O", 0.5723, 0.4746, 0.7705], ["N", 0.5402, 0.9007, 0.8257], ["O", 0.3939, 0.3129, 0.7917], ["Si", 0.3953, 0.5226, 0.5485], ["O", 0.6631, 0.6924, 0.7293], ["O", 0.6095, 0.6257, 0.9845], ["Hf", 0.4263, 0.7977, 0.6079], ["O", 0.4587, 0.7269, 0.6722], ["O", 0.2083, 0.8194, 0.7115], ["N", 0.8373, 0.0293, 0.9433], ["O", 0.7337, 0.8266, 0.6566], ["Hf", 0.8384, 0.4514, 0.8241], ["O", 0.9459, 0.3766, 0.7778], ["Hf", 0.4951, 0.5498, 0.8306], ["O", 0.8187, 0.6035, 0.6538], ["Si", 0.7488, 0.0536, 0.7438], ["O", 0.3661, 0.3683, 0.4621], ["O", 0.9393, 0.6755, 0.9448], ["O", 0.5402, 0.8987, 0.9146], ["Si", 0.6024, 0.829, 0.871], ["O", 0.1208, 0.5972, 0.9856], ["O", 0.6205, 0.1156, 0.4625], ["Hf", 0.4971, 0.1464, 0.9286], ["O", 0.9686, 0.7871, 0.6301], ["Hf", 0.3332, 0.6796, 0.7161], ["O", 0.9968, 0.0219, 0.6672], ["O", 0.2173, 0.7931, 0.6145], ["Hf", 0.2871, 0.21, 0.8311], ["N", 0.9567, 0.2545, 0.6931], ["O", 0.6624, 0.0801, 0.8753], ["O", 0.0922, 0.7924, 0.8926], ["Hf", 0.9209, 0.7503, 0.8786], ["O", 0.1858, 0.9091, 0.8222], ["N", 0.9123, 0.0528, 0.8614], ["Si", 0.5907, 0.4158, 0.6523], ["O", 0.8756, 0.8777, 0.462], ["O", 0.9721, 0.483, 0.5029], ["O", 0.1244, 0.1213, 0.9816], ["Hf", 0.7924, 0.1176, 0.5556], ["Hf", 0.5536, 0.0826, 0.8218], ["O", 0.175, 0.1157, 0.5669], ["O", 0.3257, 0.8489, 0.8846], ["Si", 0.1836, 0.8958, 0.8767], ["Si", 0.2893, 0.0582, 0.5963], ["O", 0.4792, 0.9601, 0.6578], ["O", 0.3415, 0.3874, 0.5634], ["O", 0.4786, 0.9395, 0.4881], ["N", 0.1108, 0.5892, 0.5674], ["N", 0.3594, 0.628, 0.5863], ["Si", 0.4006, 0.8769, 0.9326], ["O", 0.4253, 0.8754, 0.7381], ["O", 0.3057, 0.4723, 0.9537], ["N", 0.755, 0.8482, 0.8783], ["O", 0.6743, 0.4569, 0.6119], ["N", 0.4857, 0.5397, 0.5072], ["Si", 0.2072, 0.644, 0.6021], ["Si", 0.3494, 0.918, 0.5131], ["O", 0.2663, 0.2976, 0.8878], ["O", 0.9165, 0.7607, 0.7118], ["N", 0.1975, 0.3489, 0.6411], ["O", 0.9416, 0.8244, 0.8121], ["O", 0.9909, 0.2884, 0.9519], ["N", 0.3504, 0.0058, 0.9555], ["Si", 0.9348, 0.3862, 0.7242], ["Hf", 0.7333, 0.7707, 0.547], ["O", 0.5768, 0.5077, 0.6941], ["O", 0.5919, 0.2933, 0.906], ["N", 0.3071, 0.4798, 0.7183]]}, "definitions": "The barrier for holes is the channel's valence edge less the insulator's, and that for electrons is the insulator's conduction edge less the channel's. By our own rule, the glass's valence edge passes over one filled level for every 20 anions, which in oxides usually puts it 0.2 to 0.7 eV under the highest, and with nitrogen can put it further. Its conduction edge passes over up to as many empty levels that are spread over fewer than ten atoms.", "run_times": ["r²SCAN and HSE06 on the channel's crystal in our DFT code (8 atoms): 26 s on 16 vCPUs (Intel Xeon).", "melt, quench and vibrations of the glass with PET-MAD, 6 runs (107 atoms): 2,197 to 2,683 s each on 4 vCPUs (AMD EPYC).", "r²SCAN relaxation of the glass in our DFT code, 6 runs (107 atoms): 166 to 1,080 s each on 16 vCPUs (AMD EPYC, Intel Xeon).", "levels of the glass in our DFT code, once with HSE06 and twice with dielectric-dependent PBE0, 6 runs (107 atoms): 377 to 903 s each on 16 vCPUs (AMD EPYC, Intel Xeon).", "melt and quench of the insulator on the channel with PET-MAD, 10 runs (221 atoms): 871 to 4,599 s each on 16 vCPUs (AMD EPYC).", "r²SCAN relaxation of the stack in our DFT code, 10 runs (221 atoms): 162 to 414 s each on 16 vCPUs (AMD EPYC, Intel Xeon)."]}